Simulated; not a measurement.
{"formula": "Sc6NiSb2", "space_group": "P-62m", "property": "magnetic ground state among collinear orders", "method": {"name": "r²SCAN", "program": "dft", "known_error": "On metals with no moment on V to Ni or in an f shell in our tests, it told rightly whether a magnet has a net moment or is an antiferromagnet in 4 of 7, gave moments to 7 of 18 that have no magnetic order, and made weak magnets' moments several times too large. Its competing phases and elements may have used any of our builds. Put on one zero, their energies agreed within 0.13 meV per atom in nine of ten, but about one magnetic run in fifty ended in another state."}, "notes": ["The moments are spins alone, and a site's is that within a sphere whose radius is about 0.4 of its atom's shortest bond.", "A label such as Sc1 counts that element's sites, in the structure's order.", "The values with spin–orbit coupling rest on a further run, with no atom moved and the spins started along c. All the others leave it out.", "The polarisation is averaged over about 0.1 eV.", "Moments that are too large can reverse the polarisation's sign, as they do in iron.", "In our tests r²SCAN made most magnetic metals' net moments too large, a few by over half. A weak moment can be several times too large, and even a large one may not be real."], "caution": "Some of these results are doubtful; see the notes after them.", "structure": {"cell": {"a": 7.696, "c": 3.855}, "sites": [["Sc", "3f", 0.3977, 0, 0], ["Sc", "3g", 0.7641, 0, 0.5], ["Ni", "1a", 0, 0, 0], ["Sb", "2d", "1/3", "2/3", 0.5]], "relaxed_in": "r²SCAN", "starting_structure": "a calculated one from the Open Quantum Materials Database"}, "values": {"magnetic_order": "ferromagnetic", "kind_of_order_is_decided_in_this_method": true, "net_moment_μB_per_formula_unit": 4.31, "magnetisation_T": 0.25, "site_moments_μB": {"Sc1": 0.44, "Sc2": 0.29, "Ni": 0.27, "Sb": -0.03}, "spin_polarisation_at_fermi_level_percent": 32, "with_spin_orbit": {"sizes_of_spin_moments_μB": {"Sc": {"from": 0.28, "to": 0.44}, "Ni": 0.27}, "net_spin_moment_μB_per_formula_unit": 4.3}, "without_it_on_the_same_k_points": {"sizes_of_spin_moments_μB": {"Sc": {"from": 0.28, "to": 0.44}, "Ni": 0.27}, "net_spin_moment_μB_per_formula_unit": 4.3}, "list_of_orders": [{"order": "parallel spins", "energy_meV_per_magnetic_atom": 0}, {"order": "spins opposed in 2/3 of the Sc2–Sc2 pairs at 5.22 Å (0.3 μB on only 2/3 of the Sc)", "energy_meV_per_magnetic_atom": 11.8}, {"order": "no moments", "energy_meV_per_magnetic_atom": 34}]}, "ground_state": {"method": "r²SCAN", "program": "dft", "energy_above_hull_meV_per_atom": 9}, "notes_on_the_results": {"notes": ["By their coarse meshes of k-points, the list's energies can be several meV off.", "This is the lowest state found from 11 collinear starts. The list's distances and energies, per Sc or Ni atom, are from rougher runs with fewer k-points, on the structure relaxed from parallel spins. With the two compared states relaxed and with the full k-points, the best other state lies 10.7 meV per Sc or Ni atom higher."]}}